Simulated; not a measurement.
{"formula": "Tl5PaS5", "space_group": "C2/m", "property": "Bader charges", "method": {"name": "r²SCAN+rVV10, with Bader's analysis of the density", "program": "our DFT code", "known_error": "In our tests on over 100 crystals, our DFT code's and VASP's mean charges of an element differed by 0.01 e in the median, and by about 0.3 e at most, in perchlorates, where our DFT code's match a calculation with all the electrons."}, "notes": ["Sites are numbered by element in the order of the structure's list, and are given only where an element's atoms differ by 0.05 e or more.", "A Bader charge is not an oxidation state: in a salt it's usually smaller, and in an alloy it also counts how the atoms share the space.", "Our own script averages the atoms' charges, and gives any maximum of the density on a bond between two like atoms of a non-metal or metalloid to those atoms.", "The values leave out spin–orbit coupling.", "The remaining notes are on the crystal's structure and ground state.", "Few compounds of Pa have been made, so a missing competing phase is likelier than usual.", "The gap in r²SCAN+rVV10 is typically 20 to 30% too narrow, by our tests.", "With spin–orbit coupling a gap in r²SCAN+rVV10 is usually too narrow, so it needn't be nearer the real one than the gap without."], "structure": {"cell": {"a": 13.668, "b": 5.731, "c": 8.911, "beta": 114.21}, "sites": [["Tl", "2a", 0, 0, 0], ["Tl", "4i", 0.2941, 0, 0.1932], ["Tl", "4i", 0.3552, 0, 0.7083], ["Pa", "2c", 0, 0, 0.5], ["S", "2d", 0, 0.5, 0.5], ["S", "4i", 0.1358, 0, 0.802], ["S", "4i", 0.1587, 0, 0.4073]], "relaxed_in": "r²SCAN+rVV10", "starting_structure": "a calculated one from the Alexandria database"}, "values": {"mean_charges_e": {"Tl": 0.56, "Pa": 2.31, "S": -1.03}, "charges_of_unlike_sites_e": {"S1": -1.1, "S2": -1.01, "S3": -1.0}, "mean_basin_volumes_Å3": {"Tl": 31.9, "Pa": 19.2, "S": 28.0}}, "ground_state": {"method": "r²SCAN+rVV10", "program": "our DFT code", "energy_above_hull_meV_per_atom": 21, "magnetic_order": "none"}, "run_times": {"this_property": ["Our DFT code, r²SCAN+rVV10 single point with Bader charges (11 atoms, 135 k-points): 17 s on 16 vCPUs (Intel Xeon)."]}}